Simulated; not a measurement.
{"formula": "ScFeCoSi2", "space_group": "I-4m2", "property": "optical response and colour of a metal", "method": {"name": "r²SCAN", "program": "dft", "known_error": "In our tests on 21 metals, its reflectance near 633 nm missed the measured one by 4 percentage points in the median, but by 19 to 28 in copper, TiN and AuAl₂, and in an earlier test by 38 in VN."}, "notes": ["The spectrum is that of independent particles, without local fields or spin–orbit coupling. The free electrons' damping isn't calculated, but taken as 0.1 eV. The transitions between bands are smeared by 0.1 eV, and their lifetimes, which would smooth peaks and dips, are left out.", "A reflectance is a flat surface's at normal incidence, and the colour is that of its mirror reflection in daylight. They and ε are means over polarisations. The film is free-standing and has that mean ε, and the sunlight is AM1.5G. The sphere is far smaller than the wavelength, and a value for a range is a mean over photon energy. The dip is the lowest clear local minimum from 390 to 750 nm, and its place is only rough.", "The lowest plasmon is taken as the first energy at which ε₁ rises through zero with an ε₂ under 2, or under 5 if that zero is sharp. The strongest peak of energy loss can lie far higher. Over 8 eV ε₁ often grazes zero, so the plasmon can be many eV wide, and another zero could have counted. Its energy hasn't been tested against measurement.", "The remaining notes are on the crystal's structure and ground state.", "r²SCAN puts the magnetic metals Cr, Fe and Co too low in energy beside many of their compounds, so one that has been made can seem unstable, most of all where that element is among its competing phases."], "values": {"unscreened_plasma_energy_of_free_electrons_eV": 4.43, "least_unscreened_plasma_energy_over_polarisations_eV": 3.87, "polarisation_of_plasmon_and_onset": "along c", "lowest_plasmon_eV": 18.92, "interband_onset_eV": null, "reflectance_percent": {"450 nm": 41, "550 nm": 41, "633 nm": 45, "650 nm": 47}, "permittivity_at_633_nm": {"ε1": -0.91, "ε2": 13}, "dip_in_reflectance": {"wavelength_nm": 500, "reflectance_percent": 36}, "interband_ε2": {"0.5 eV": 32, "0.75 eV": 28, "1 eV": 17, "1.25 eV": 21, "1.5 eV": 22, "2 eV": 12, "3 eV": 14, "5 eV": 7.5}, "plasmonic_quality_−ε1/ε2_at_633_nm": 0.07, "colour_CIELAB": {"L*": 70, "a*": 5, "b*": 1, "C*": 5}, "sunlight_absorbed_by_an_opaque_piece_percent": 48, "daylight_through_a_10_nm_film_percent": 40, "width_of_hyperbolic_range_eV": 0.0, "absorption_of_a_small_sphere_in_water_um2_per_um3": {"400 to 700 nm": 16, "700 to 1350 nm": 7.5}, "mean_interband_ε2_from_800_to_2500_nm": 24}, "structure": {"cell": {"a": 3.813, "c": 9.321}, "sites": [["Sc", "2a", 0, 0, 0], ["Fe", "2c", 0, 0.5, 0.25], ["Co", "2d", 0, 0.5, 0.75], ["Si", "4e", 0, 0, 0.3713]], "relaxed_in": "r²SCAN", "starting_structure": "a calculated one from the Alexandria database"}, "ground_state": {"method": "r²SCAN", "program": "dft", "energy_above_hull_meV_per_atom": 51, "magnetic_order": "none"}, "notes_on_the_results": {"notes": ["The free electrons' plasma energy is 4.43 eV (3.9 across c and 5.4 along c). The plasmon is given for light polarised along c, where the crystal conducts best. That polarisation's ε₁ first rises through zero at 1.77 eV, but with an ε₂ of 6.7 that is too damped to count as a plasmon. The lowest zero that is sharp, or has little loss, is the plasmon at 18.92 eV.", "Up to 8 eV, the mean ε₂ of the transitions between bands has local peaks of 36 at 0.6 eV, 22 at 1.4 eV and 15 at 3.2 eV. For light polarised along c, the ε₂ of the transitions between bands is already over 1 at 0.3 eV, the lowest energy that is looked at, so no onset is given. A clear window, in which it stays under 1 just above the plasmon, is looked for only where the plasmon lies under 5 eV.", "At 633 nm, by axis, ε is −2.5 + 16i across c and 2.3 + 6.5i along c. Depending on the polarisation, it reflects 53% across c and 30% along c, a contrast of 24 points by the unrounded values.", "Between 0.5 and 5 eV, a small sphere of it in water absorbs with its most prominent peak at 2.36 eV, where its cross-section for each volume is 18 μm² per μm³ and ε is 0.65 + 10i for the polarisation that absorbs most. By 5 eV that cross-section has risen further, to 46. The sphere's plasmon needs ε₁ near −3.5 and a small ε₂.", "From 3.23 eV to 4.57 eV, ε₁ is negative for one polarisation and positive for another, and that is the widest of several such stretches. But to count as hyperbolic it has to be larger in size than ε₂ in both, and no such range is 0.05 eV wide. Within that stretch it comes nearest at 3.52 eV, where ε is 2.7 + 11i across c and −2.4 + 14i along c."]}, "run_times": {"this_property": ["r²SCAN single point with independent-particle optics (5 atoms, 864 k-points, 64 bands, k·p interpolation between the k-points): 56 s on 4 vCPUs (AMD EPYC)."]}}